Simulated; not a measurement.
{"formula": "InGeS3", "space_group": "P-31m", "property": "surface energy and band edges", "of": {"face": "(1 0 -1 3)", "termination": "S, with S at 0.70 Å, Ge (out of GeS) at 1.18 Å, S (out of GeS) at 1.39 Å, In at 1.59 Å, S at 2.03 Å and S at 2.72 Å beneath it as cut"}, "method": {"name": "r²SCAN+rVV10 on a slab, with HSE06 for the band edges that are marked so", "program": "dft", "known_error": "In our tests on ten faces, ionisation energies were on average 0.4 eV off in HSE06 and 0.8 in r²SCAN, and up to 1.1 and 1.7 too low (MgO), and seven faces' affinities 0.3 and 0.4 eV off on average, and up to 0.9 and 1.2; the surface energy is untested."}, "notes": ["Layers, chains or molecules can stay where the learned potential left them, with forces under the limit, so the outer atoms' moves are unsure.", "The cut isn't flat, but goes round some atoms.", "The cut breaks 3.6 In–S (2.67 Å) bonds per nm², for the two new faces together.", "The slab is bare and stoichiometric. A learned potential (PET-OMat) chose its cut and starting positions, from which r²SCAN+rVV10 relaxed it, with its middle held. A reconstruction may have been missed.", "The remaining notes are on the crystal's structure and ground state.", "The gap in r²SCAN+rVV10 is typically 20 to 30% too narrow, by our tests."], "caution": "The crystal's structure or ground state is in some doubt; see the notes after the results.", "structure": {"cell": {"a": 6.298, "c": 6.549}, "sites": [["In", "2c", "1/3", "2/3", 0], ["Ge", "2e", 0, 0, 0.1782], ["S", "6k", 0.3433, 0, 0.2581]], "relaxed_in": "r²SCAN+rVV10", "starting_structure": "a calculated one from the Alexandria database", "slab": {"atoms": 90, "thickness_A": 18.2, "surface_cell": {"a": 6.3, "b": 17.9, "gamma": 79.9}}}, "values": {"surface_energy_J_per_m2": 0.32, "ionisation_energy_eV": 6.31, "electron_affinity_eV": 4.87, "ionisation_energy_hse06_eV": 6.61, "electron_affinity_hse06_eV": 4.7, "gap_at_face_eV": 1.44, "tensile_surface_stress_averaged_over_directions_N_per_m": 0.2, "outer_atoms_move_out_from_slab_middle_A": {"S": -0.03}}, "ground_state": {"method": "r²SCAN+rVV10", "program": "dft", "energy_above_hull_meV_per_atom": 6, "magnetic_order": "none"}, "notes_on_the_results": {"notes": ["The remaining notes are on the crystal's structure and ground state.", "The crystal lies 6 meV per atom above another structure of this formula, one from our own calculations in space group R-3."]}, "run_times": {"this_property": ["The learned potential PET-OMat, first guess at the structure, which DFT may not use (10 atoms): 10 s on 4 vCPUs (AMD EPYC).", "The learned potential PET-OMat, screening and relaxations of candidate slabs, 3 runs (at most 128 atoms): from 95 s (1 face) to 3.0 min (14 faces) on 16 vCPUs, summing to 7.1 min.", "r²SCAN+rVV10 relaxation in a fixed cell, 8 runs (cell with vacuum): from 9 s (20 atoms, 9 k-points, 4 steps) to 5.4 min (140 atoms, 9 k-points, 8 steps) on 16 vCPUs (AMD EPYC), summing to 12 min.", "r²SCAN+rVV10 single point, 6 runs: from 9 s (10 atoms, 4×4×4 k-mesh) to 22 s (30 atoms, 16 k-points, cell with vacuum) on 4 vCPUs (AMD EPYC), summing to 86 s.", "r²SCAN+rVV10 single point, 10 runs: from 17 s (10 atoms, 252 k-points) to 2.3 min (140 atoms, 9 k-points, cell with vacuum) on 16 vCPUs (AMD EPYC), summing to 9.8 min.", "r²SCAN+rVV10 single point with band energies, 4 runs (cell with vacuum): from 14 s (30 atoms, 16 k-points, bands at 7 k-points) to 4.3 min (140 atoms, 9 k-points, bands at 10 k-points) on 16 vCPUs (AMD EPYC), summing to 11 min.", "r²SCAN+rVV10 single point with band energies, 2 runs (10 atoms, bands at 1 k-point): 11 s (4×4×4 k-mesh) and 12 s (81 k-points) on 4 vCPUs (AMD EPYC).", "HSE06 single point with band energies (10 atoms, 81 k-points, bands at 1 k-point): 18 s on 16 vCPUs (Intel Xeon).", "HSE06 single point (20 atoms, 4 k-points, cell with vacuum): 57 s on 16 vCPUs (AMD EPYC).", "HSE06 single point, 3 runs (2 k-points, cell with vacuum): from 25 min (60 atoms) to 1.9 h (90 atoms) on 32 vCPUs, summing to 3.2 h.", "Together these used 112 vCPU-hours.", "These runs were for 4 cuts of its faces together."]}}